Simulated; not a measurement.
{"formula": "RbHgPdF6", "space_group": "C2", "property": "magnetic ground state among collinear orders", "method": {"name": "r²SCAN", "program": "dft", "known_error": "On insulators without a U in our tests, it told rightly whether a magnet has a net moment or is an antiferromagnet in 124 of 135, missed measured ordered moments by 0.4 μB on average, and gave an order to 9 of 22 that really have none. Its competing phases and elements may have used any of our builds. Put on one zero, their energies agreed within 0.13 meV per atom in nine of ten, but about one magnetic run in fifty ended in another state."}, "notes": ["The moments are spins alone, and a site's is that within a sphere whose radius is about 0.4 of its atom's shortest bond.", "A label such as F3 counts that element's sites, in the structure's order.", "The values with spin–orbit coupling rest on a further run, with no atom moved and the spins started along c. All the others leave it out."], "caution": "Some of these results are doubtful; see the notes after them.", "structure": {"cell": {"a": 6.128, "b": 9.642, "c": 5.859, "beta": 92.41}, "sites": [["Rb", "2a", 0, 0, 0], ["Hg", "2b", 0, 0.6787, 0.5], ["Pd", "2b", 0, 0.3282, 0.5], ["F", "4c", 0.1431, 0.4773, 0.6779], ["F", "4c", 0.1571, 0.1864, 0.6814], ["F", "4c", 0.2177, 0.8124, 0.7169]], "relaxed_in": "r²SCAN", "starting_structure": "a calculated one from the Alexandria database"}, "values": {"magnetic_order": "ferromagnetic", "kind_of_order_is_decided_in_this_method": false, "net_moment_μB_per_formula_unit": 1.0, "magnetisation_T": 0.067, "site_moments_μB": {"Pd": 0.61, "F3": 0.11}, "with_spin_orbit": {"sizes_of_spin_moments_μB": {"Pd": 0.61}, "net_spin_moment_μB_per_formula_unit": 1.0}, "without_it_on_the_same_k_points": {"sizes_of_spin_moments_μB": {"Pd": 0.61}, "net_spin_moment_μB_per_formula_unit": 1.0}, "list_of_orders": [{"order": "spins opposed in none of the Pd–Pd pairs at 5.71 Å and all at 5.86 Å", "energy_meV_per_magnetic_atom": 0.0}, {"order": "parallel spins", "energy_meV_per_magnetic_atom": 0}, {"order": "spins opposed in all of the Pd–Pd pairs at 5.71 Å and all at 5.86 Å", "energy_meV_per_magnetic_atom": 0.1}, {"order": "spins opposed in half of the Pd–Pd pairs at 5.71 Å and none at 5.86 Å", "energy_meV_per_magnetic_atom": 0.2}]}, "ground_state": {"method": "r²SCAN", "program": "dft", "energy_above_hull_meV_per_atom": 71}, "notes_on_the_results": {"notes": ["By their coarse meshes of k-points, the list's energies can be several meV off.", "The lowest orders that were compared lie within 1 meV per magnetic atom of each other, so in this method the crystal would order only below about 10 K, if at all, unless other pairs of spins couple more strongly.", "The magnetic order is undecided, since the lowest states are too close to rank with confidence. One of them has opposed spins and no net moment, and the values are for another.", "This is the lowest state found from seven collinear starts. The list's distances and energies, per Pd, are from rougher runs with fewer k-points, on the structure relaxed from parallel spins. With the full k-points, and relaxed only where that promised a gain, the best other state lies within 0.1 meV per Pd of it. The list leaves out further states, from +0.2 up.", "Without a U, the gap in r²SCAN of a compound with moments on an open d shell can be several times too narrow."]}}